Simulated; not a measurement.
{"formula": "UPd2Al3", "space_group": "P6/mmm", "property": "magnetic ground state among collinear orders", "method": {"name": "r²SCAN", "program": "dft", "known_error": "On compounds of Ce, Yb and the actinides in our tests, it told rightly whether a magnet has a net moment or is an antiferromagnet in 29 of 41, and gave moments to 30 of 43 that have no magnetic order."}, "notes": ["The moments are spins alone, and a site's is that within a sphere whose radius is about 0.4 of its atom's shortest bond.", "The values with spin–orbit coupling rest on a further run, with no atom moved and the spins started along c. All the others leave it out.", "A partly filled 5f shell has several states in r²SCAN, and a calculation can end in one that is up to 0.1 eV per atom above the lowest, with another gap and another ranking of the magnetic orders. In our tests, r²SCAN's volumes for metals with moments on uranium ran from 4% too small to 7% too large.", "The moments on uranium are the spins alone, without the orbital moment, which opposes the spin and is usually as large or larger. The real moments on uranium, and their order, may be quite different, and in many such metals they vanish.", "The fillings of the 5f orbitals in these states weren't compared, so some of the difference between them may not be a coupling of the spins.", "DFT can miss strong correlation in the 5f bands of uranium, so the real states at the Fermi level may be quite different.", "r²SCAN can give a metal moments that are too large, or that the real one lacks, and can choose the wrong order."], "caution": "Some of these results are doubtful; see the notes after them.", "structure": {"cell": {"a": 5.376, "c": 4.236}, "sites": [["U", "1a", 0, 0, 0], ["Pd", "2c", "1/3", "2/3", 0], ["Al", "3g", 0.5, 0, 0.5]], "relaxed_in": "r²SCAN", "starting_structure": "a calculated one from the Materials Project"}, "values": {"magnetic_order": "antiferromagnetic", "kind_of_order_is_decided_in_this_method": true, "net_moment_μB_per_formula_unit": 0.0, "site_moments_μB": {"U": [2.43, -2.43]}, "with_spin_orbit": {"sizes_of_spin_moments_μB": {"U": 2.24}}, "without_it_on_the_same_k_points": {"sizes_of_spin_moments_μB": {"U": 2.42}}, "list_of_orders": [{"order": "the ground state's order (spins opposed in all of the U–U pairs at 4.24 Å and none at 5.38 Å)", "energy_meV_per_magnetic_atom": -54}, {"order": "spins opposed in all of the U–U pairs at 4.24 Å and 2/3 at 5.38 Å", "energy_meV_per_magnetic_atom": -39}, {"order": "parallel spins", "energy_meV_per_magnetic_atom": 0}, {"order": "spins opposed in none of the U–U pairs at 4.24 Å and 2/3 at 5.38 Å", "energy_meV_per_magnetic_atom": 37}]}, "measured": ["The measured magnetic order is antiferromagnetic, at low temperature (quoted by Pospíšil et al., arXiv:1001.4409, 2010).", "The measured ordered moment of its U atoms is 0.85 μB (quoted by Fujimori et al., arXiv:0705.1734, 2007). In U the orbital moment opposes the spin and is often the larger, so the measured moment can't be compared with a calculated spin, and any nearness of the two is chance.", "A real order can be non-collinear, or repeat over a longer distance than any of the few arrangements that are calculated.", "An ordered moment that is measured by neutrons includes the orbital part, and in an antiferromagnet is lowered by zero-point fluctuations of the spins, while a calculated one is the spin within a sphere."], "ground_state": {"method": "r²SCAN", "program": "dft", "energy_above_hull_meV_per_atom": 0}, "notes_on_the_results": {"notes": ["By their coarse meshes of k-points, the list's energies can be several meV off.", "Spins are opposed in all of the U–U pairs at 4.24 Å and in none at 5.38 Å. The spins form alternating (001) layers, 4.2 Å apart.", "This is the lowest state found from five collinear starts. The list's distances and energies, per U, are from rougher runs with fewer k-points, on the structure relaxed from parallel spins. With the two compared states relaxed and with the full k-points, this state lies 53 meV per U below parallel spins. The list leaves out the state without moments, which lies at +1003.", "Spin–orbit coupling takes the ground state's density of states at the Fermi level from 0.31 to 0.40 per eV per atom."]}}